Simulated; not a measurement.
{"series": "The cleavage of hcp Re", "what_changes": "the plane", "about": "These values are gathered from the members' own records, and the series may have further members that aren't given here. A pair of members is compared in the methods that have both. The methods disagree on it if two put it in opposite orders, each by more than any stated margin, and it's otherwise too close to tell if one is within that margin. Signs are counted likewise. A percentage is null where the mean size is within the margin. Agreement between methods doesn't show that they're right.", "quantities": [{"quantity": "the lowest relaxed work of separation, in J/m²", "methods_and_checks": ["The work of separation is the energy to part the crystal at a cut, per unit area, and so is the sum of the two new faces' energies. The rigid one moves the two sides apart with no atom relaxed, and the traction is its slope with the opening. r²SCAN relaxed a member in VASP 6.6.1 (a patched build), and any other functional is a single point on its structures, strained to its own lattice but for HSE06 and r²SCAN+rVV10. The main method missed its check against published measurements, most of them taken from abstracts or at second hand: Griffith's toughness was off by 64% (1.3 MPa√m) at the median of 12 measured planes of metallic crystals, and too low in 9, as plastic flow adds to the real one, and the order was right in 60% of the pairs whose measurements differ by over 30%. The plane of lowest toughness was one that is seen to cleave most readily in 36 of 47 crystals."], "members": [{"member": "(0 0 0 1)", "note": "In r²SCAN this structure is unstable, or nearly so, even with no load: its lowest phonon is 0.86i THz at q = (0.667, -0.333, 0.5), and its stiffness's least eigenvalue 165 GPa. So the values are those of a crystal that may distort only as far as its cell and symmetry allow. The clean slab's relaxation reaches its held middle, whose bonds changed by up to 1.5% and whose forces reach 0.6 eV/Å. So a thicker slab may give a lower work. The real crystal is stable. ", "r2SCAN": 5.62, "PBEsol": 6.0, "RPBE": 4.95, "r2SCAN+rVV10": 6.42}, {"member": "(1 0 -1 0)", "note": "In r²SCAN this structure is unstable, or nearly so, even with no load: its lowest phonon is 0.86i THz at q = (0.667, -0.333, 0.5), and its stiffness's least eigenvalue 165 GPa. So the values are those of a crystal that may distort only as far as its cell and symmetry allow. The real crystal is stable. ", "r2SCAN": 6.25, "PBEsol": 6.55, "RPBE": 5.48, "r2SCAN+rVV10": 7.06}, {"member": "(1 0 -1 1)", "note": "In r²SCAN this structure is unstable, or nearly so, even with no load: its lowest phonon is 0.86i THz at q = (0.667, -0.333, 0.5), and its stiffness's least eigenvalue 165 GPa. So the values are those of a crystal that may distort only as far as its cell and symmetry allow. The real crystal is stable. ", "r2SCAN": 7.02, "PBEsol": 7.34, "RPBE": 6.19, "r2SCAN+rVV10": 7.84}, {"member": "(1 1 -2 0)", "note": "In r²SCAN this structure is unstable, or nearly so, even with no load: its lowest phonon is 0.86i THz at q = (0.667, -0.333, 0.5), and its stiffness's least eigenvalue 165 GPa. So the values are those of a crystal that may distort only as far as its cell and symmetry allow. The real crystal is stable. ", "r2SCAN": 6.62, "PBEsol": 7.03, "RPBE": 5.85, "r2SCAN+rVV10": 7.45}], "agreement": {"margin": 0.03, "all methods": {"on_each_member's_sign": {"agree": 4, "disagree": 0}, "on_each_pair's_order": {"agree": 6, "disagree": 0}}, "PBEsol against r2SCAN": {"on_each_member's_sign": {"agree": 4, "disagree": 0}, "on_each_pair's_order": {"agree": 6, "disagree": 0}, "mean_difference": 0.353, "mean_absolute_difference_as_percent_of_the_mean_size": 5.5, "mean_absolute_difference_in_changes_between_members_as_percent_of_their_mean_size": 8.5}, "RPBE against r2SCAN": {"on_each_member's_sign": {"agree": 4, "disagree": 0}, "on_each_pair's_order": {"agree": 6, "disagree": 0}, "mean_difference": -0.76, "mean_absolute_difference_as_percent_of_the_mean_size": 11.9, "mean_absolute_difference_in_changes_between_members_as_percent_of_their_mean_size": 10.5}, "r2SCAN+rVV10 against r2SCAN": {"on_each_member's_sign": {"agree": 4, "disagree": 0}, "on_each_pair's_order": {"agree": 6, "disagree": 0}, "mean_difference": 0.815, "mean_absolute_difference_as_percent_of_the_mean_size": 12.8, "mean_absolute_difference_in_changes_between_members_as_percent_of_their_mean_size": 2.2}}}, {"quantity": "the rigid work of separation, in J/m²", "methods_and_checks": ["The work of separation is the energy to part the crystal at a cut, per unit area, and so is the sum of the two new faces' energies. The rigid one moves the two sides apart with no atom relaxed, and the traction is its slope with the opening. r²SCAN relaxed a member in VASP 6.6.1 (a patched build), and any other functional is a single point on its structures, strained to its own lattice but for HSE06 and r²SCAN+rVV10. The main method missed its check against published measurements, most of them taken from abstracts or at second hand: Griffith's toughness was off by 64% (1.3 MPa√m) at the median of 12 measured planes of metallic crystals, and too low in 9, as plastic flow adds to the real one, and the order was right in 60% of the pairs whose measurements differ by over 30%. The plane of lowest toughness was one that is seen to cleave most readily in 36 of 47 crystals."], "members": [{"member": "(0 0 0 1)", "note": "In r²SCAN this structure is unstable, or nearly so, even with no load: its lowest phonon is 0.86i THz at q = (0.667, -0.333, 0.5), and its stiffness's least eigenvalue 165 GPa. So the values are those of a crystal that may distort only as far as its cell and symmetry allow. The clean slab's relaxation reaches its held middle, whose bonds changed by up to 1.5% and whose forces reach 0.6 eV/Å. So a thicker slab may give a lower work. The real crystal is stable. ", "r2SCAN": 6.16, "PBEsol": 6.46, "RPBE": 5.41, "r2SCAN+rVV10": 6.96}, {"member": "(1 0 -1 0)", "note": "In r²SCAN this structure is unstable, or nearly so, even with no load: its lowest phonon is 0.86i THz at q = (0.667, -0.333, 0.5), and its stiffness's least eigenvalue 165 GPa. So the values are those of a crystal that may distort only as far as its cell and symmetry allow. The real crystal is stable. ", "r2SCAN": 6.52, "PBEsol": 6.82, "RPBE": 5.73, "r2SCAN+rVV10": 7.34}, {"member": "(1 0 -1 1)", "note": "In r²SCAN this structure is unstable, or nearly so, even with no load: its lowest phonon is 0.86i THz at q = (0.667, -0.333, 0.5), and its stiffness's least eigenvalue 165 GPa. So the values are those of a crystal that may distort only as far as its cell and symmetry allow. The real crystal is stable. ", "r2SCAN": 7.41, "PBEsol": 7.6, "RPBE": 6.5, "r2SCAN+rVV10": 8.22}, {"member": "(1 1 -2 0)", "note": "In r²SCAN this structure is unstable, or nearly so, even with no load: its lowest phonon is 0.86i THz at q = (0.667, -0.333, 0.5), and its stiffness's least eigenvalue 165 GPa. So the values are those of a crystal that may distort only as far as its cell and symmetry allow. The real crystal is stable. ", "r2SCAN": 7.76, "PBEsol": 8.04, "RPBE": 6.85, "r2SCAN+rVV10": 8.59}], "agreement": {"margin": 0.03, "all methods": {"on_each_member's_sign": {"agree": 4, "disagree": 0}, "on_each_pair's_order": {"agree": 6, "disagree": 0}}, "PBEsol against r2SCAN": {"on_each_member's_sign": {"agree": 4, "disagree": 0}, "on_each_pair's_order": {"agree": 6, "disagree": 0}, "mean_difference": 0.267, "mean_absolute_difference_as_percent_of_the_mean_size": 3.8, "mean_absolute_difference_in_changes_between_members_as_percent_of_their_mean_size": 6.2}, "RPBE against r2SCAN": {"on_each_member's_sign": {"agree": 4, "disagree": 0}, "on_each_pair's_order": {"agree": 6, "disagree": 0}, "mean_difference": -0.84, "mean_absolute_difference_as_percent_of_the_mean_size": 12.1, "mean_absolute_difference_in_changes_between_members_as_percent_of_their_mean_size": 10.5}, "r2SCAN+rVV10 against r2SCAN": {"on_each_member's_sign": {"agree": 4, "disagree": 0}, "on_each_pair's_order": {"agree": 6, "disagree": 0}, "mean_difference": 0.815, "mean_absolute_difference_as_percent_of_the_mean_size": 11.7, "mean_absolute_difference_in_changes_between_members_as_percent_of_their_mean_size": 1.8}}}, {"quantity": "the peak of the rigid traction, in GPa", "methods_and_checks": ["The work of separation is the energy to part the crystal at a cut, per unit area, and so is the sum of the two new faces' energies. The rigid one moves the two sides apart with no atom relaxed, and the traction is its slope with the opening. r²SCAN relaxed a member in VASP 6.6.1 (a patched build), and any other functional is a single point on its structures, strained to its own lattice but for HSE06 and r²SCAN+rVV10. The main method missed its check against published measurements, most of them taken from abstracts or at second hand: Griffith's toughness was off by 64% (1.3 MPa√m) at the median of 12 measured planes of metallic crystals, and too low in 9, as plastic flow adds to the real one, and the order was right in 60% of the pairs whose measurements differ by over 30%. The plane of lowest toughness was one that is seen to cleave most readily in 36 of 47 crystals."], "members": [{"member": "(0 0 0 1)", "note": "In r²SCAN this structure is unstable, or nearly so, even with no load: its lowest phonon is 0.86i THz at q = (0.667, -0.333, 0.5), and its stiffness's least eigenvalue 165 GPa. So the values are those of a crystal that may distort only as far as its cell and symmetry allow. The clean slab's relaxation reaches its held middle, whose bonds changed by up to 1.5% and whose forces reach 0.6 eV/Å. So a thicker slab may give a lower work. The real crystal is stable. ", "r2SCAN": 44.3, "PBEsol": 45.8, "RPBE": 40.4, "r2SCAN+rVV10": 46.5}, {"member": "(1 0 -1 0)", "note": "In r²SCAN this structure is unstable, or nearly so, even with no load: its lowest phonon is 0.86i THz at q = (0.667, -0.333, 0.5), and its stiffness's least eigenvalue 165 GPa. So the values are those of a crystal that may distort only as far as its cell and symmetry allow. The real crystal is stable. ", "r2SCAN": 42.0, "PBEsol": 44.0, "RPBE": 38.5, "r2SCAN+rVV10": 44.2}, {"member": "(1 0 -1 1)", "note": "In r²SCAN this structure is unstable, or nearly so, even with no load: its lowest phonon is 0.86i THz at q = (0.667, -0.333, 0.5), and its stiffness's least eigenvalue 165 GPa. So the values are those of a crystal that may distort only as far as its cell and symmetry allow. The real crystal is stable. ", "r2SCAN": 48.6, "PBEsol": 50.1, "RPBE": 44.3, "r2SCAN+rVV10": 50.8}, {"member": "(1 1 -2 0)", "note": "In r²SCAN this structure is unstable, or nearly so, even with no load: its lowest phonon is 0.86i THz at q = (0.667, -0.333, 0.5), and its stiffness's least eigenvalue 165 GPa. So the values are those of a crystal that may distort only as far as its cell and symmetry allow. The real crystal is stable. ", "r2SCAN": 45.0, "PBEsol": 46.6, "RPBE": 41.1, "r2SCAN+rVV10": 47.2}], "agreement": {"margin": 0.3, "all methods": {"on_each_member's_sign": {"agree": 4, "disagree": 0}, "on_each_pair's_order": {"agree": 6, "disagree": 0}}, "PBEsol against r2SCAN": {"on_each_member's_sign": {"agree": 4, "disagree": 0}, "on_each_pair's_order": {"agree": 6, "disagree": 0}, "mean_difference": 1.65, "mean_absolute_difference_as_percent_of_the_mean_size": 3.7, "mean_absolute_difference_in_changes_between_members_as_percent_of_their_mean_size": 7.8}, "RPBE against r2SCAN": {"on_each_member's_sign": {"agree": 4, "disagree": 0}, "on_each_pair's_order": {"agree": 6, "disagree": 0}, "mean_difference": -3.9, "mean_absolute_difference_as_percent_of_the_mean_size": 8.7, "mean_absolute_difference_in_changes_between_members_as_percent_of_their_mean_size": 11.7}, "r2SCAN+rVV10 against r2SCAN": {"on_each_member's_sign": {"agree": 4, "disagree": 0}, "on_each_pair's_order": {"agree": 6, "disagree": 0}, "mean_difference": 2.2, "mean_absolute_difference_as_percent_of_the_mean_size": 4.9, "mean_absolute_difference_in_changes_between_members_as_percent_of_their_mean_size": 0.0}}}, {"quantity": "Griffith's toughness at its least, in MPa√m", "methods_and_checks": ["The work of separation is the energy to part the crystal at a cut, per unit area, and so is the sum of the two new faces' energies. The rigid one moves the two sides apart with no atom relaxed, and the traction is its slope with the opening. r²SCAN relaxed a member in VASP 6.6.1 (a patched build), and any other functional is a single point on its structures, strained to its own lattice but for HSE06 and r²SCAN+rVV10. The main method missed its check against published measurements, most of them taken from abstracts or at second hand: Griffith's toughness was off by 64% (1.3 MPa√m) at the median of 12 measured planes of metallic crystals, and too low in 9, as plastic flow adds to the real one, and the order was right in 60% of the pairs whose measurements differ by over 30%. The plane of lowest toughness was one that is seen to cleave most readily in 36 of 47 crystals."], "members": [{"member": "(0 0 0 1)", "note": "In r²SCAN this structure is unstable, or nearly so, even with no load: its lowest phonon is 0.86i THz at q = (0.667, -0.333, 0.5), and its stiffness's least eigenvalue 165 GPa. So the values are those of a crystal that may distort only as far as its cell and symmetry allow. The clean slab's relaxation reaches its held middle, whose bonds changed by up to 1.5% and whose forces reach 0.6 eV/Å. So a thicker slab may give a lower work. The real crystal is stable. ", "r2SCAN": 1.76}, {"member": "(1 0 -1 0)", "note": "In r²SCAN this structure is unstable, or nearly so, even with no load: its lowest phonon is 0.86i THz at q = (0.667, -0.333, 0.5), and its stiffness's least eigenvalue 165 GPa. So the values are those of a crystal that may distort only as far as its cell and symmetry allow. The real crystal is stable. ", "r2SCAN": 1.77}, {"member": "(1 0 -1 1)", "note": "In r²SCAN this structure is unstable, or nearly so, even with no load: its lowest phonon is 0.86i THz at q = (0.667, -0.333, 0.5), and its stiffness's least eigenvalue 165 GPa. So the values are those of a crystal that may distort only as far as its cell and symmetry allow. The real crystal is stable. ", "r2SCAN": 1.86}, {"member": "(1 1 -2 0)", "note": "In r²SCAN this structure is unstable, or nearly so, even with no load: its lowest phonon is 0.86i THz at q = (0.667, -0.333, 0.5), and its stiffness's least eigenvalue 165 GPa. So the values are those of a crystal that may distort only as far as its cell and symmetry allow. The real crystal is stable. ", "r2SCAN": 1.82}]}]}